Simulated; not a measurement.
{"formula": "Y6Ge2SbTe3", "space_group": "C2/m", "property": "Mössbauer parameters", "of": {"nucleus": "121Sb"}, "method": {"name": "r²SCAN+rVV10", "program": "dft", "known_error": "In our tests its isomer shifts missed 16 measured ones by 0.5 mm/s on average, and its quadrupole couplings missed 83 measured ones of various elements, three of them Sb's, by 10% in the median."}, "notes": ["The parameters are for atoms at rest. Velocities are for the γ ray of 37.13 keV. The coupling is eQVzz, for the ground level's tabulated quadrupole moment Q of −543 mb (Stone, IAEA, INDC(NDS)-0833, 2021).", "The isomer shift is against InSb, from the density at the nucleus by a straight line that is fitted to the measured shifts of 16 sites. In our tests that line put InSb itself at +0.47 mm/s, and not at zero. How well it ranks similar crystals hasn't been tested.", "Spin–orbit coupling is left out, which can move the gradients at and beside Sb and Te. In our tests it moved some heavy elements' by next to nothing, and Bi's in Bi₂Se₃ by over half."], "values": {"sites": {"Sb": {"isomer_shift_mm_per_s": 1.61, "quadrupole_coupling_mm_per_s": -0.73, "Vzz_1e21_V_per_m2": 1.67, "asymmetry": 0.56, "Vzz_axis": "at 61° to its shortest bond (to Y)"}}}, "structure": {"cell": {"a": 18.8, "b": 4.27, "c": 8.648, "beta": 103.9}, "sites": [["Y", "4i", 0.1673, 0, 0.1089], ["Y", "4i", 0.1743, 0, 0.5671], ["Y", "4i", 0.4889, 0, 0.7497], ["Ge", "4i", 0.3324, 0, 0.6651], ["Sb", "2a", 0, 0, 0], ["Te", "2c", 0, 0, 0.5], ["Te", "4i", 0.3366, 0, 0.1664]], "relaxed_in": "r²SCAN+rVV10", "starting_structure": "a calculated one from the Alexandria database"}, "ground_state": {"method": "r²SCAN+rVV10", "program": "dft", "energy_above_hull_meV_per_atom": 0, "magnetic_order": "none"}, "notes_on_the_results": {"notes": ["By Löwdin's projections, Sb's valence shell holds 1.50 s and 4.01 p electrons, of which the p orbital along the axis of Vzz holds 1.35 electrons, and the two across it 1.33 each on average. These counts move charge from anions to cations, so they compare only between sites with like neighbours, and to about 0.03 electron. In our tests an imbalance of under 0.2 electron followed the gradient poorly. In a few test crystals an s electron was worth about −19 mm/s of shift, and a p electron +1."]}, "run_times": {"this_property": ["r²SCAN+rVV10 single point with electric field gradients, 2 runs (12 atoms): 17 s (288 k-points) and 30 s (600 k-points) on 16 vCPUs (AMD EPYC).", "r²SCAN+rVV10 single point (12 atoms, 288 k-points): 24 s on 16 vCPUs (AMD EPYC).", "Together these used 19 vCPU-minutes."]}}